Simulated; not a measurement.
{"formula": "Cu2CdGeSe2S2", "space_group": "Fmm2", "property": "Raman spectrum", "method": {"name": "harmonic modes at Γ, from force constants, Born charges and Raman tensors by perturbation theory in r²SCAN, with Placzek's formula for a powder's areas at 532 nm and 300 K, off resonance", "program": "The DFT code, with our own scripts for the modes, their symmetries and their areas", "known_error": "In our tests on 40 insulators, half of 110 measured Raman lines were met within 1.4%, and nine in ten within 7%."}, "notes": ["Strongest means of largest area. Widths aren't calculated, and a narrow line may stand taller.", "Only a few kinds of bond are examined in naming a mode's motion, so it may also stretch others.", "Copper's filled 3d levels lie too high in r²SCAN, which often makes the gap far too narrow, so the electrons' response may be several times too large.", "Stability away from Γ wasn't calculated.", "The remaining notes are on the crystal's structure and ground state.", "r²SCAN puts Cu's and Ag's filled d levels too high, so such a compound's gap is typically 0.6 to 1.1 eV too narrow, and can close."], "caution": "Some of these results are doubtful; see the notes after them.", "values": {"lines_allowed_by_symmetry": 21, "strongest_line_cm-1": null, "strongest_line_percent_of_area": null, "strongest_line_efficiency_1e-9_per_cm_per_sr": null, "total_efficiency_1e-9_per_cm_per_sr": null, "lines": [{"frequency_cm-1": 52, "symmetry": "B2", "area_percent_of_strongest": null, "kinetic_energy_and_motion": "Cu 41%, Cd 33%, Se 16%"}, {"frequency_cm-1": 53, "symmetry": "B1", "area_percent_of_strongest": null, "kinetic_energy_and_motion": "Cd 47%, Cu 26%, Se 16%"}, {"frequency_cm-1": 71, "symmetry": "A2", "area_percent_of_strongest": null, "kinetic_energy_and_motion": "Cu 83%"}, {"frequency_cm-1": 75, "symmetry": "A1", "area_percent_of_strongest": null, "kinetic_energy_and_motion": "Cd 60%, Ge 18%"}, {"frequency_cm-1": 97, "symmetry": "B2", "area_percent_of_strongest": null, "kinetic_energy_and_motion": "Cu 55%, Se 26%, Ge 17%"}, {"frequency_cm-1": 102, "symmetry": "B1", "area_percent_of_strongest": null, "kinetic_energy_and_motion": "Cu 59%, Ge 24%"}, {"frequency_cm-1": 142, "symmetry": "A1", "area_percent_of_strongest": null, "kinetic_energy_and_motion": "Cu 71%, Se 18%"}, {"frequency_cm-1": 143, "symmetry": "B2", "area_percent_of_strongest": null, "kinetic_energy_and_motion": "Cu 48%, Cd 25%, Se 17%"}, {"frequency_cm-1": 157, "symmetry": "B1", "area_percent_of_strongest": null, "kinetic_energy_and_motion": "Cu 51%, Ge 19%, Cd 17%"}, {"frequency_cm-1": 180, "symmetry": "B1", "area_percent_of_strongest": null, "kinetic_energy_and_motion": "Se 49%, Cu 34%"}, {"frequency_cm-1": 182, "symmetry": "A2", "area_percent_of_strongest": null, "kinetic_energy_and_motion": "Se 86%"}, {"frequency_cm-1": 185, "symmetry": "B2", "area_percent_of_strongest": null, "kinetic_energy_and_motion": "Se 69%, Cd 20%"}, {"frequency_cm-1": 194, "symmetry": "A1", "area_percent_of_strongest": null, "kinetic_energy_and_motion": "Se 83%"}, {"frequency_cm-1": 238, "symmetry": "A1", "area_percent_of_strongest": null, "kinetic_energy_and_motion": "Se 54%, Ge 25%, S 20%"}, {"frequency_cm-1": 251, "symmetry": "B1", "area_percent_of_strongest": null, "kinetic_energy_and_motion": "S 84%"}, {"frequency_cm-1": 257, "symmetry": "B2", "area_percent_of_strongest": null, "kinetic_energy_and_motion": "S 43%, Ge 33%; stretches Cu–S"}, {"frequency_cm-1": 265, "symmetry": "B2", "area_percent_of_strongest": null, "kinetic_energy_and_motion": "S 33%, Se 31%, Ge 27%; stretches Cu–S"}, {"frequency_cm-1": 272, "symmetry": "A1", "area_percent_of_strongest": null, "kinetic_energy_and_motion": "S 85%"}, {"frequency_cm-1": 291, "symmetry": "A2", "area_percent_of_strongest": null, "kinetic_energy_and_motion": "S 95%; stretches Cu–S"}, {"frequency_cm-1": 338, "symmetry": "B1", "area_percent_of_strongest": null, "kinetic_energy_and_motion": "S 74%, Ge 26%; stretches Ge–S"}, {"frequency_cm-1": 340, "symmetry": "A1", "area_percent_of_strongest": null, "kinetic_energy_and_motion": "S 75%, Ge 23%; stretches Ge–S"}], "optical_modes_by_where_symmetry_allows_them": {"Raman": "3A2", "Raman and infrared": "6A1 + 6B1 + 6B2"}, "mean_electronic_permittivity": 9.6}, "structure": {"cell": {"a": 7.944, "b": 7.976, "c": 10.792}, "sites": [["Cu", "8b", 0.25, 0.25, 0], ["Cd", "4a", 0, 0, 0.228], ["Ge", "4a", 0, 0, 0.7329], ["Se", "8c", 0, 0.2324, 0.8714], ["S", "8d", 0.2248, 0, 0.6024]], "relaxed_in": "r²SCAN", "starting_structure": "a calculated one from the Open Quantum Materials Database"}, "ground_state": {"method": "r²SCAN", "program": "dft", "energy_above_hull_meV_per_atom": 16, "magnetic_order": "none"}, "notes_on_the_results": {"notes": ["In r²SCAN the least direct gap is only 0.48 eV, under our limit of 0.7 eV, below which a response of third order depends strongly on the gap, and may not be converged. So the lines' areas are unsettled, and nothing that rests on them counts as a value.", "By the unsettled areas, the line of largest area, at 238 cm⁻¹ and of symmetry A1, has an efficiency of 38973 × 10⁻⁹ per cm and steradian, and 44% of the area of all the transverse lines. Together, they have 88020 × 10⁻⁹ per cm and steradian.", "In the vibration at 238 cm⁻¹, with the largest move of an atom taken as 0.1 Å, the first-order changes of length include +0.02 Å for Ge–S (2.27 Å long), −0.05 Å for Cu–S (2.29 Å long), +0.16 Å for Ge–Se (2.38 Å long) and −0.04 Å for Cu–Se (2.43 Å long).", "With a least direct gap of only 0.48 eV in r²SCAN, the Raman strengths are rough, and in our test a gap of 1.2 eV gave ZnO the wrong strongest line. They grow fast as a gap narrows, so any error in the gap shows in them, and a laser of 2.33 eV that is near the real gap, or above it, gives other strengths, by resonance.", "Polar modes are given at their transverse frequencies, with only the Raman area that is scattered within about 15 cm⁻¹ of those. Their longitudinal and oblique waves scatter at other frequencies, up to 356 cm⁻¹, and are left out of the lines, the total and the shares."]}, "run_times": {"this_property": ["r²SCAN DFPT Γ-point phonons, permittivity and Born charges with their ground state (8 atoms, 245 k-points, further k-points of its own for the field's response): 1.8 min on 16 vCPUs (AMD EPYC).", "r²SCAN DFPT Raman tensors and χ⁽²⁾ with their ground state (8 atoms, 4×4×4 k-mesh, 8×8×8 k-mesh for the density and further k-points of its own for the field's response): 10 min on 16 vCPUs (AMD EPYC).", "Together these used 3.3 vCPU-hours."]}}